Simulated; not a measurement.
{"formula": "PuCl4", "space_group": "P2/c", "property": "effective masses", "method": {"name": "r²SCAN+rVV10 without spin–orbit coupling or phonons, as the bare bands' conductivity masses, averaged over each edge's carriers at 300 K", "program": "The DFT code and BoltzTraP2 26.3.1"}, "notes": ["A carrier's mass is the harmonic mean over directions.", "The distance to the next band is the least at one k-point, among the states within 0.1 eV of the edge.", "A density-of-states mass is that of one band with both spins which would hold as many carriers.", "The moments are held in their order, which a real crystal may have lost at 300 K. Another order, even of nearly the same energy, can halve or double a heavy mass.", "In reality an actinide's 5f bands are much changed by spin–orbit coupling and by correlation, which are left out, so the figures for any edge that is made of them are only a rough guide.", "Coordinates of k are in the reciprocal axes of the conventional cell.", "The remaining notes are on the crystal's structure and ground state.", "A partly filled 5f shell has several states in r²SCAN, and a calculation can end in one that is up to 0.1 eV per atom above the lowest, with another gap and another ranking of the magnetic orders.", "r²SCAN puts the filled 5f levels of plutonium too high and the empty ones too low, so the real gap may be much wider than r²SCAN's, as it was by 1.5 to 2 eV in our tests of three dioxides.", "r²SCAN+rVV10 can choose the wrong magnetic order, or give one to a crystal that really has none."], "caution": "Some of these results are doubtful; see the notes after them.", "structure": {"cell": {"a": 6.444, "b": 7.232, "c": 6.941, "beta": 112.61}, "sites": [["Pu", "2e", 0, 0.1575, 0.25], ["Cl", "4g", 0.2367, 0.1148, 0.0101], ["Cl", "4g", 0.2604, 0.382, 0.4928]], "relaxed_in": "r²SCAN+rVV10", "starting_structure": "a calculated one from the Alexandria database"}, "values": {"electron_mass_mₑ": 19, "electron_masses_by_direction_mₑ": {"normal to the ab plane": 10, "along a": 33, "along b": 36}, "electron_density_of_states_mass_mₑ": 8.2, "effective_density_of_conduction_states_at_300_K_per_cm3": 5.9e+20, "conduction_bottom_at": "zone-boundary point k = (0.5, 0, 0)", "distance_to_the_next_conduction_band_of_its_spin_eV": 0.0, "distance_to_the_conduction_bottom_of_the_other_spin_eV": 1.13, "hole_mass_mₑ": 5.1, "hole_masses_by_direction_mₑ": {"at 9° from the normal to the ab plane": 2.4, "along b": 10, "at 9° from a": 14}, "hole_density_of_states_mass_mₑ": 3.7, "effective_density_of_valence_states_at_300_K_per_cm3": 1.8e+20, "valence_top_at": "Γ", "distance_to_the_next_valence_band_of_its_spin_eV": 0.0, "distance_to_the_valence_top_of_the_other_spin_eV": 0.54}, "ground_state": {"method": "r²SCAN+rVV10", "program": "dft", "energy_above_hull_meV_per_atom": 79, "magnetic_order": "ferromagnetic", "kind_of_order_is_decided_in_this_method": false}, "notes_on_the_results": {"notes": ["The gap of these bands, 0.94 eV, is well under HSE06's, 2.36, so their edges may be other states than the real ones, or have other shapes.", "The remaining notes are on the crystal's structure and ground state.", "The crystal lies 79 meV per atom above another structure of this formula, one built by analogy with a form of ThCl₄, in space group C2/c.", "The ground state's moments on plutonium are the spins alone, without the orbital moments that spin–orbit coupling brings. The real moments on plutonium, and their order, may be quite different, or they may vanish.", "The magnetic order is undecided, since the lowest states are too close to rank with confidence.", "The gap depends on the order: in r²SCAN+rVV10 and on the same k-points, another state, with opposed spins and no net moment, has a gap that is 0.05 eV wider."], "on_the_method": {"known_error": "We have no test on magnets or on bands as narrow as its electrons' and holes', whose masses depend strongly on the functional, and whose real carriers often hop as small polarons."}}, "run_times": {"this_property": ["r²SCAN+rVV10 single point with band energies, 5 runs (10 atoms, 144 k-points, spin-polarised): from 65 s (bands at 296 k-points) to 2.5 min (bands at 114 k-points) on 16 vCPUs (Intel Xeon), summing to 7.4 min.", "BoltzTraP2, band interpolation and Boltzmann transport (10 atoms, 11 bands, 432 irreducible k-points): 7 s on 4 vCPUs (AMD EPYC).", "Together these used 2.0 vCPU-hours."]}}